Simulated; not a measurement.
{"formula": "Sc2Pd4GeSi", "space_group": "Amm2", "property": "plasma frequency and Fermi velocity", "method": {"name": "r²SCAN", "program": "The DFT code and BoltzTraP2 26.3.1", "known_error": "In our tests on 28 metals, its plasma frequencies missed the measured ones by 13% in the median and were mostly too high, most of all in the magnets Fe and FeSn, at 1.7 and 2.6 times the measured."}, "notes": ["BoltzTraP2 interpolated the bands from 736 irreducible k-points. The sums over the Fermi surface are at 300 K, without spin–orbit coupling. The plasma frequency is Drude's, unscreened. All electrons are taken to have one mean free path λ, which isn't calculated. Correlations that make electrons heavier are left out."], "values": {"plasma_frequency_eV": 3.78, "rms_fermi_velocity_1e5_m_per_s": 4.71, "resistivity_times_mean_free_path_1e-16_ohm_m2": 18.2, "lowest_plasma_frequency_eV": 2.72, "highest_plasma_frequency_eV": 5.18, "resistivity_times_mean_free_path_along_best_axis_1e-16_ohm_m2": 10.5, "resistivity_times_mean_free_path_along_worst_axis_1e-16_ohm_m2": 31.7}, "structure": {"cell": {"a": 7.128, "b": 3.652, "c": 9.977}, "sites": [["Sc", "2a", 0, 0, 0], ["Sc", "2b", 0.5, 0, 0.0906], ["Pd", "4c", 0.2032, 0, 0.6809], ["Pd", "4c", 0.3073, 0, 0.405], ["Ge", "2a", 0, 0, 0.2818], ["Si", "2b", 0.5, 0, 0.8088]], "relaxed_in": "r²SCAN", "starting_structure": "a calculated one from the Open Quantum Materials Database"}, "ground_state": {"method": "r²SCAN", "program": "dft", "energy_above_hull_meV_per_atom": 39, "magnetic_order": "none"}, "notes_on_the_results": {"notes": ["The plasma frequency is 5.18 eV along b, 2.92 along a and 2.72 along c, with a root mean square of 3.78. On their own k-mesh, these sums have 0.40 states per eV and atom at the Fermi level.", "The resistivity times λ is 10.5 × 10⁻¹⁶ Ω m² along b, 26.2 along a and 31.7 along c, with a harmonic mean of 18.2."]}, "run_times": {"this_property": ["r²SCAN single point with band energies (8 atoms, 384 k-points, bands at 120 k-points): 35 s on 4 vCPUs (AMD EPYC).", "r²SCAN single point with band energies, 4 runs (8 atoms, 384 k-points): from 16 s (bands at 320 k-points) to 23 s (bands at 736 k-points) on 16 vCPUs (AMD EPYC), summing to 74 s.", "BoltzTraP2, band interpolation and Boltzmann transport, 3 runs (8 atoms, 5 bands): from 4 s (120 irreducible k-points) to 6 s (736 irreducible k-points) on 4 vCPUs (AMD EPYC), summing to 14 s.", "Together these used 23 vCPU-minutes."]}}